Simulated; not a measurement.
{"formula": "CaHfO3", "space_group": "Cmcm", "property": "electric field gradients and quadrupole couplings", "method": {"name": "r²SCAN", "program": "dft", "known_error": "In our tests on 74 crystals, 83 quadrupole couplings of various elements lay typically 10% from the measured ones, and within 25% four times in five, though small ones can be far off."}, "notes": ["The gradients are for atoms at rest. Vzz is the tensor's principal value of largest size. A coupling is the size of eQVzz/h, for the isotope's tabulated quadrupole moment Q (Stone, IAEA, INDC(NDS)-0833, 2021). A site's number counts its element's sites in the structure's order.", "Spin–orbit coupling is left out, which can move the gradients at and beside Hf. In our tests it moved some heavy elements' by next to nothing, and Bi's in Bi₂Se₃ by over half.", "The remaining notes are on the crystal's structure and ground state.", "The gap in r²SCAN is typically 20 to 30% too narrow, by our tests."], "caution": "Some of these results are doubtful; see the notes after them.", "values": {"sites": {"Ca1": {"Vzz_1e21_V_per_m2": -2.63, "asymmetry": 0.91, "isotope": "43Ca", "quadrupole_coupling_size_MHz": 2.59, "highest_NQR_line_MHz": 0.506}, "Ca2": {"Vzz_1e21_V_per_m2": -5.23, "asymmetry": 0.78, "isotope": "43Ca", "quadrupole_coupling_size_MHz": 5.16, "highest_NQR_line_MHz": 1.03}, "Hf": {"Vzz_1e21_V_per_m2": -5.4, "asymmetry": 0.8, "isotope": "177Hf", "quadrupole_coupling_size_MHz": 440, "highest_NQR_line_MHz": 87.9}, "O1": {"Vzz_1e21_V_per_m2": 1.29, "asymmetry": 0.17, "Vzz_axis": "at 83° to its shortest bond (to Hf)", "isotope": "17O", "quadrupole_coupling_size_MHz": 0.8, "highest_NQR_line_MHz": 0.239}, "O2": {"Vzz_1e21_V_per_m2": -1.21, "asymmetry": 0.65, "Vzz_axis": "towards a neighbouring Ca", "isotope": "17O", "quadrupole_coupling_size_MHz": 0.751, "highest_NQR_line_MHz": 0.21}, "O3": {"Vzz_1e21_V_per_m2": 1.16, "asymmetry": 0.15, "Vzz_axis": "at 87° to its shortest bond (to Hf)", "isotope": "17O", "quadrupole_coupling_size_MHz": 0.715, "highest_NQR_line_MHz": 0.214}}}, "structure": {"cell": {"a": 7.967, "b": 8.032, "c": 8.041}, "sites": [["Ca", "4c", 0, 0.0071, 0.25], ["Ca", "4c", 0, 0.4819, 0.25], ["Hf", "8d", 0.25, 0.25, 0], ["O", "8e", 0.1864, 0, 0], ["O", "8f", 0, 0.3088, 0.5521], ["O", "8g", 0.1904, 0.2582, 0.25]], "relaxed_in": "r²SCAN", "starting_structure": "a calculated one from the Alexandria database"}, "ground_state": {"method": "r²SCAN", "program": "dft", "energy_above_hull_meV_per_atom": 32, "magnetic_order": "none"}, "notes_on_the_results": {"notes": ["By Löwdin's projections, O1's p orbital along the axis of Vzz holds 1.68 electrons, and the two across it 1.68 each on average; O2's p orbital along the axis of Vzz holds 1.70 electrons, and the two across it 1.67 each on average; O3's p orbital along the axis of Vzz holds 1.68 electrons, and the two across it 1.68 each on average. These counts move charge from anions to cations, so they compare only between sites with like neighbours, and to about 0.03 electron. In our tests an imbalance of under 0.2 electron followed the gradient poorly.", "Where the asymmetry is near 1, Vzz's sign and axis say little.", "The remaining notes are on the crystal's structure and ground state.", "The crystal lies 32 meV per atom above another structure of this formula, one from the Materials Project in space group Pnma."]}, "run_times": {"this_property": ["r²SCAN single point with electric field gradients (20 atoms, 150 k-points): 20 s on 4 vCPUs (AMD EPYC).", "r²SCAN single point (20 atoms, 150 k-points): 29 s on 4 vCPUs (AMD EPYC).", "Together these used 3.3 vCPU-minutes."]}}